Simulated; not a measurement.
{"formula": "BaCa2Mg2Ga2", "space_group": "R-3m", "property": "orbital make-up of the electronic states", "method": {"name": "r²SCAN, with Löwdin's projections of the states", "program": "our DFT code", "known_error": "In our tests on 61 crystals, our DFT code and VASP agreed within 0.05 eV on a centre and 1 point on a share nine times in ten, but another choice of orbitals often changes a share by 10 to 60% of itself, and typically moves a centre by 0.1 eV, or by 0.3 for an early metal's d and 0.7 for a metal's p."}, "notes": ["Our DFT code projects the states on free atoms' orbitals, made orthogonal by Löwdin's method, and our own script averages over energy, so counts and shares are approximate.", "A shell's centre is the mean energy of the middle 80% of its filled states, over all its element's atoms, and its marks are the means around their 10% and 90% points. Its count includes its share of the bonds, so a formally empty shell has one too.", "Energies are from the Fermi level, and states are counted down to −17 eV. A shell may have gaps between its marks, so its centre is a mean and needn't be a level. Weight in a distant band can pull a mark far out, and the centre too.", "Densities of states are of both spins, and are converged to about 5%, except beside narrow peaks and in dips. Those at the Fermi level are averaged over about 0.1 eV, so beside a steep edge they take in its tail.", "The rest of the states lies in shells that aren't named, such as most elements' outer s, or in no orbital, as between the atoms. Most metals' empty p shells aren't projected on, so their neighbours' counts and shares take in part of that weight.", "The empty d shells of Ba and Ca are projected on for the shares, and not for the counts.", "The d shells of Ba and Ca are wide enough to take in part of the neighbours' states, so their weight at the Fermi level can be too high.", "These states are calculated without spin–orbit coupling, which would split Ba 5p."], "structure": {"cell": {"a": 4.929, "c": 29.979}, "sites": [["Ba", "3a", 0, 0, 0], ["Ca", "6c", 0, 0, 0.1326], ["Mg", "6c", 0, 0, 0.4163], ["Ga", "6c", 0, 0, 0.2458]], "relaxed_in": "r²SCAN", "starting_structure": "a calculated one from the Alexandria database"}, "values": {"filled_shells": {"Ba 5p": {"electrons_per_atom": 6.0, "centre_eV": -14.08, "lower_mark_eV": -14.2, "upper_mark_eV": -14.0}, "Ga 4s": {"electrons_per_atom": 1.6, "centre_eV": -5.77, "lower_mark_eV": -6.5, "upper_mark_eV": -3.1}, "Ga 4p": {"electrons_per_atom": 3.9, "centre_eV": -1.11, "lower_mark_eV": -2.9, "upper_mark_eV": -0.3}}, "states_at_the_fermi_level_per_eV_per_atom": 0.36, "mean_states_per_eV_per_atom_in_ranges_from_the_fermi_level": {"−1.5 to 0 eV": 0.71, "−0.3 to 0 eV": 0.71, "0 to 0.3 eV": 0.32, "0 to 1.5 eV": 0.42}, "shares_at_the_fermi_level_percent": {"Ga 4p": 38, "Ca 3d": 31, "Ba 5d": 17, "the rest": 13}, "states_at_the_fermi_level_per_eV_per_atom_of_its_element": {"Ba 5d": 0.43, "Ca 3d": 0.39, "Ga 4s": 0.005, "Ga 4p": 0.48}}, "ground_state": {"method": "r²SCAN", "program": "our DFT code", "energy_above_hull_meV_per_atom": 35, "magnetic_order": "none"}, "notes_on_the_results": {"notes": ["Within 1.5 eV of the Fermi level the density of states, per eV and atom and averaged over about 0.1 eV, is highest (1.46) at −0.30 eV. It stays above half of that from −0.72 to −0.18 eV. Within 1.5 eV of the Fermi level it is lowest (0.28) at +0.30 eV."]}, "run_times": {"this_property": ["Our DFT code, r²SCAN single point with density of states, 2 runs (7 atoms, 9×9×9 k-mesh, 16×16×16 k-mesh for the density of states): 31 s each on 16 vCPUs (AMD EPYC).", "Of these, the runs added for the analysis of the shells (methods run: r²SCAN) used 8.3 vCPU-minutes.", "Of these, the runs added for the analysis of the Fermi level (methods run: r²SCAN) used 8.3 vCPU-minutes.", "A calculation may also rest on runs that weren't added for it."]}}